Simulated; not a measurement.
{"formula": "KMnF3", "space_group": "Pm-3m", "property": "relaxed structure and ground state", "method": {"name": "rev-vdW-DF2", "program": "VASP 6.6.1", "in_general": "The crystal is relaxed with density functional theory in VASP, a plane-wave PAW code, using rev-vdW-DF2, a nonlocal van der Waals functional, with spin. DFT starts from a learned potential's guess (PET-MAD or PET-OMat) where that lies near the starting structure, and from the starting structure too where the guess goes far. A few collinear magnetic orders are tried wherever a moment survives, and the relaxation keeps the starting symmetry unless such an order lowers it. All this is at 0 K, for perfectly ordered crystals, without zero-point energy, spin–orbit coupling or a Hubbard U. VASP gives the energies, forces and stresses, and our own optimiser moves the atoms and the cell, with the stress corrected for the finite cutoff.", "caveats": ["This functional's exchange is a GGA's, which makes a magnetic insulator's gap far too narrow, or closes it. In our test rev-vdW-DF2 gave NiCl₂ 1.0 eV, where HSE06 gave 4.2."]}, "notes": ["This functional's exchange is a GGA's, which makes a magnetic insulator's gap far too narrow, or closes it. In our test rev-vdW-DF2 gave NiCl₂ 1.0 eV, where HSE06 gave 4.2."], "structure": {"cell": {"a": 4.193}, "sites": [["K", "1a", 0, 0, 0], ["Mn", "1b", 0.5, 0.5, 0.5], ["F", "3c", 0, 0.5, 0.5]], "relaxed_in": "rev-vdW-DF2", "starting_structure": "a measured one from the Crystallography Open Database", "before_relaxation": {"space_group": "Pm-3m", "cell": {"a": 4.189}, "sites": [["K", "1a", 0, 0, 0], ["Mn", "1b", 0.5, 0.5, 0.5], ["F", "3c", 0, 0.5, 0.5]]}}, "values": {"volume_Å3_per_atom": 14.74, "density_g_per_cm3": 3.4, "formation_energy_eV_per_atom": -2.676, "band_gap_eV": 2.4, "least_direct_gap_eV": 2.57, "magnetic_order": "antiferromagnetic", "net_spin_moment_μB_per_formula_unit": 0.0, "largest_atomic_spin_moment_μB": 4.1}, "measured": ["Measured at 298 K: a = 4.189 Å (Ivanov et al., Acta Crystallographica B, 2004; COD 2102562). The relaxed volume is 0.3% larger."], "notes_on_the_results": {"notes": ["Relaxed KMnF₃: space group Pm-3m, 5 atoms in the primitive cell, 14.74 Å³ per atom, 3.40 g/cm³", "Neighbours: K has 12 F at 2.96 Å [KF₁₂ cuboctahedron]. Mn has 6 F at 2.10 Å [MnF₆ octahedron]. F has 2 Mn at 2.10 Å (180° apart) and 4 K at 2.96 Å. The shortest K–Mn distance is 3.63 Å.", "Formation energy: −2.676 eV per atom, from bcc K (space group Im-3m), antiferromagnetic γ-Mn (space group I4/mmm, not its usual form) and F₂ molecules.", "Magnetism: antiferromagnetic, with no net moment. Spins are opposed in all of the Mn–Mn pairs at 4.19 Å and in none at 5.93 Å. The spins form alternating (111) layers, 2.4 Å apart. The pairs that F bridges at over 140° are Mn–F–Mn at 4.19 Å (180°), all opposed. The moments within atomic spheres, whose radii are about 0.4 of each atom's shortest bond and so grow with it, are Mn ±4.10 μB.", "This is the lowest state found from four collinear starts. On the structure relaxed from parallel spins, rougher runs with fewer k-points give the states these energies in meV per Mn, by the share of Mn–Mn pairs that are opposed: this order (all at 4.21 Å), −78; 2/3 at 4.21 Å, −55; 1/3 at 4.21 Å, −29; parallel, 0. With each relaxed and with the full k-points, this state lies 83 meV per Mn below parallel spins.", "Band gap (rev-vdW-DF2): 2.40 eV, indirect. The least direct gap is 2.57 eV. That is in the zone of the magnetic cell, which is twice as large as the crystal's primitive cell and folds its bands."]}, "run_times": {"this_calculation": ["VASP, rev-vdW-DF2 single point, 9 runs (spin-polarised): from 15 s (5 atoms, 54 k-points, light settings) to 59 s (10 atoms, 54 k-points, light settings) on 16 vCPUs, summing to 4.8 min.", "The learned potential PET-OMat, finite-difference Hessian to precondition DFT's relaxation, 2 runs: 8 s (10 atoms) and 9 s (5 atoms) on 4 vCPUs (AMD EPYC).", "VASP, rev-vdW-DF2 relaxation, 2 runs (spin-polarised, 3 steps): 69 s (10 atoms, 3×3×3 k-mesh) and 95 s (5 atoms, 54 k-points) on 16 vCPUs.", "VASP, rev-vdW-DF2 single point with band energies (10 atoms, 5×5×5 k-mesh, bands at 45 k-points, spin-polarised): 2.9 min on 16 vCPUs (AMD EPYC).", "Together these used 2.8 vCPU-hours."]}}